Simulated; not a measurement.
{"formula": "BaCa2Mg3", "space_group": "P4/mmm", "property": "electric field gradients and quadrupole couplings", "method": {"name": "r²SCAN", "program": "dft", "known_error": "In our tests on 74 crystals, 83 quadrupole couplings of various elements lay typically 10% from the measured ones, and within 25% four times in five, though small ones can be far off."}, "notes": ["The gradients are for atoms at rest. Vzz is the tensor's principal value of largest size. A coupling is the size of eQVzz/h, for the isotope's tabulated quadrupole moment Q (Stone, IAEA, INDC(NDS)-0833, 2021). A site's number counts its element's sites in the structure's order."], "caution": "Some of these results are doubtful; see the notes after them.", "structure": {"cell": {"a": 4.073, "c": 12.522}, "sites": [["Ba", "1a", 0, 0, 0], ["Ca", "2g", 0, 0, 0.344], ["Mg", "1d", 0.5, 0.5, 0.5], ["Mg", "2h", 0.5, 0.5, 0.1978]], "relaxed_in": "r²SCAN", "starting_structure": "a calculated one from the Alexandria database"}, "values": {"sites": {"Ba": {"Vzz_1e21_V_per_m2": -7.56, "asymmetry": 0.0, "isotope": "137Ba", "quadrupole_coupling_size_MHz": 43.1, "highest_NQR_line_MHz": 21.6}, "Ca": {"Vzz_1e21_V_per_m2": 0.57, "asymmetry": 0.0, "isotope": "43Ca", "quadrupole_coupling_size_MHz": 0.566, "highest_NQR_line_MHz": 0.121}, "Mg1": {"Vzz_1e21_V_per_m2": -0.39, "asymmetry": 0.0, "Vzz_axis": "along c (towards a neighbouring Mg)", "isotope": "25Mg", "quadrupole_coupling_size_MHz": 1.89, "highest_NQR_line_MHz": 0.567}, "Mg2": {"Vzz_1e21_V_per_m2": -0.11, "asymmetry": 0.0, "Vzz_axis": "along c (towards a neighbouring Mg)", "isotope": "25Mg", "quadrupole_coupling_size_MHz": 0.553, "highest_NQR_line_MHz": 0.166}}}, "ground_state": {"method": "r²SCAN", "program": "dft", "energy_above_hull_meV_per_atom": 37, "magnetic_order": "none"}, "notes_on_the_results": {"notes": ["At Mg2, a coarser mesh of k-points changes the gradient by 8%.", "At Ba and Ca, a coarser mesh of k-points may change the gradient by up to a quarter, or by 0.04 × 10²¹ V/m² where it is small."]}, "run_times": {"this_property": ["r²SCAN single point with electric field gradients (6 atoms, 1,960 k-points): 9 s on 16 vCPUs (AMD EPYC).", "r²SCAN single point with electric field gradients (6 atoms, 968 k-points): 15 s on 4 vCPUs (AMD EPYC).", "Together these used 3.4 vCPU-minutes."]}}